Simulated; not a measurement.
{"formula": "Rb2PbThSe4", "space_group": "P2/m", "property": "refractive index and optical absorption", "method": {"name": "r²SCAN+rVV10 by independent particles, moved to HSE06's gap, without excitons, local fields, phonons or spin–orbit coupling", "program": "dft", "known_error": "In our tests on 54 crystals with direct gaps over 1.2 eV, it missed the refractive index measured below the gap by 3% on average, while Abbe numbers were about a quarter too high, and absorption near the edge was often only half the measured."}, "notes": ["If p, d or f levels of Pb form a band edge, spin–orbit coupling mixes them, which can brighten a weak or forbidden transition, though not one that parity forbids, and can shrink the spread between polarisations.", "The onsets share the error of HSE06's gap. In our tests on 150 semiconductors to which it gave 1 to 4 eV, HSE06 missed the measured gap by 0.3 eV on average, and was up to about 1 eV too narrow in ionic ones.", "Coordinates of k are in the reciprocal axes of the conventional cell."], "caution": "Some of these results are doubtful; see the notes after them.", "values": {"refractive_index_at_long_wavelengths": 2.44, "electronic_permittivity": 5.98, "refractive_index_at_589_nm": 2.65, "refractive_index_at_589_nm_by_polarisation": {"perpendicular to the ab plane": 2.45, "along b": 2.71, "along a": 2.77}, "birefringence_at_long_wavelengths": 0.227, "birefringence_at_589_nm": 0.324, "abbe_number": null, "onset_of_direct_absorption_at_1_per_μm_eV": 3.1, "onset_above_band_gap_eV": 0.87, "onset_of_direct_absorption_at_10_per_μm_eV": 3.35, "direct_absorption_at_589_nm_per_μm": 0, "efficiency_of_an_ideal_solar_cell_0.5_μm_thick_by_direct_absorption_percent": 3.9}, "structure": {"cell": {"a": 7.649, "b": 4.393, "c": 8.235, "beta": 107.54}, "sites": [["Rb", "1a", 0, 0, 0], ["Rb", "1e", 0.5, 0.5, 0], ["Pb", "1f", 0, 0.5, 0.5], ["Th", "1g", 0.5, 0, 0.5], ["Se", "2m", 0.2542, 0, 0.7057], ["Se", "2n", 0.2792, 0.5, 0.2973]], "relaxed_in": "r²SCAN+rVV10", "starting_structure": "a calculated one from the Alexandria database"}, "ground_state": {"method": "r²SCAN+rVV10", "program": "dft", "energy_above_hull_meV_per_atom": 0, "magnetic_order": "none"}, "notes_on_the_results": {"notes": ["Every transition is moved up by 0.30 eV, which makes the least direct gap 2.50 eV, as in HSE06. The band gap in HSE06 is 2.23 eV, and without phonons nothing is absorbed between the two.", "The transition across r²SCAN+rVV10's least direct gap, at the zone-boundary point k = (0.5, 0, −0.5), is forbidden or nearly so: its Kane energy 2|p|²/m is under 0.01 eV. The first transition at that point whose mean Kane energy is 1 eV or more lies 1.09 eV higher.", "Direct absorption that is under 1 per μm, but can still matter in a thick piece, begins at the least direct gap of 2.50 eV.", "Some polarisation reaches 1 per μm at 3.02 eV, and at 3.29 eV all of them do, a spread of 0.27 eV. The first polarisation lies along b and the last at 3° from c, 90° apart.", "Up to 9 eV, the mean ε₂, smoothed by 0.1 eV, has peaks of 10 at 4.1 eV and 5.0 at 7.3 eV.", "The mean index rises by 0.1944 from 656 to 486 nm, for an Abbe number of 8.5, which doesn't count, since the crystal absorbs at or near those wavelengths.", "Sunlight (AM1.5G) offers 10.1 mA/cm² above the band gap of 2.23 eV, of which a film 500 nm thick on a mirror, with no reflection at its front, absorbs 2.2 by direct transitions. With only the radiative loss of a perfect absorber with that gap, a film's efficiency would be 3.9%.", "Spin–orbit coupling, which is left out, narrows the least direct gap by 0.06 eV, and may move the onsets by as much.", "The remaining notes are on the crystal's structure and ground state.", "Spin–orbit coupling narrows the gap in r²SCAN+rVV10 little, if at all. In our tests on such compounds of Pb, Bi or Po, that gap was typically 20 to 30% narrower than HSE06's, which may itself be too wide."]}, "run_times": {"this_property": ["HSE06 single point with band energies (8 atoms, 48 k-points, bands at 6 k-points): 33 s on 16 vCPUs (Intel Xeon).", "r²SCAN+rVV10 single point with independent-particle optics (8 atoms, 72 k-points, 36-point k-mesh for the optics, 112 bands, k·p interpolation between the k-points): 98 s on 4 vCPUs (Intel Xeon).", "r²SCAN+rVV10 single point with independent-particle optics (8 atoms, 72 k-points, 1 k-point for the optics, 29 empty bands): 49 s on 4 vCPUs (Intel Xeon).", "Together these used 19 vCPU-minutes."]}}